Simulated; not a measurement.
{"material": "amorphous Al₃₅Hf₂₄Si₂₄Zr₁₇ oxynitride with 9% N", "family": "amorphous high-κ oxides", "design": {"base": "Al", "second": "Hf", "second_percent": 24, "third": "Zr", "third_percent": 17, "fourth": "Si", "fourth_percent": 24, "nitrogen": 9}, "nominal_atomic_percent": {"Al": 12.74, "Hf": 8.74, "N": 5.72, "O": 57.87, "Si": 8.74, "Zr": 6.19}, "method": "One cell of this glass, which learned potentials quenched from the melt and DFT then relaxed. One cell's values scatter about the glass's. Springs kept the hot anions from pairing. So fast a quench leaves more disorder than a real glass has, and the composition may really crystallise or unmix. VASP then calculated the cells in r²SCAN+rVV10 at one k-point, without spin. A learned potential proposes how the ions follow a strain or a field, and directions in which it slides are pinned. That can leave one cell's modulus a fifth too high. The moduli are Voigt's averages, an upper bound. Neighbours are counted within 1.32 times the cation's usual distance to its three nearest anions, and their means are over the cations. The mean bond length averages each kind of bond's median. The formation energy is from the elements' crystals and molecules, with no correction. The electrons' responses are plain r²SCAN's. The spectrum is of independent electrons on a finer mesh, with the empty bands raised by HSE06's shift. Tauc's line is fitted where α is 30,000 to 200,000 per cm, and no gap is given where it ends well below the cells' lowest transitions. The index is at 633 nm, from ε∞ in a finite field, with that spectrum's dispersion.", "check_against_measurements": {"summary": "Against measurements on dense films and bulk glasses of oxides and oxynitrides, this method's mean error, and its root-mean-square error in a change, were: density 1% low and 5% (45 cases); Young's modulus 18% low and 21% (29 cases); index 1% high and 3% (34 cases); dielectric constant κ 3% low and 37% (76 cases); Tauc gap 13% low and 23% (31 cases, and 1 with no value). Over amorphous materials of all sorts, they were 1% high and 2% for 50 bond lengths, and 1% high and 13% for 53 coordination numbers. No formation energy or thermal conductivity was compared.", "properties": {"density": {"bar": "met", "least_change_taken_as_resolved": "12%"}, "Young's modulus": {"bar": "missed, with an error in a change of 21% (23% among films), against a bar of 11% and 64% for predicting no change", "least_change_taken_as_resolved": "26%"}, "refractive index": {"bar": "missed, with an error in a change of 4.1% among films, against a bar of 3.5% and 19% for predicting no change", "least_change_taken_as_resolved": "7%"}, "dielectric constant κ": {"bar": "missed, with an error in a change of 37% (45% among films), against a bar of 15% and 90% for predicting no change", "least_change_taken_as_resolved": "57%"}, "Tauc gap": {"bar": "missed, with an error in a change of 23%, against a bar of 9% and 39% for predicting no change", "least_change_taken_as_resolved": "26%"}, "mean bond length": {"bar": "missed, with an error in a change of 2.7% among films, against a bar of 2% and 22% for predicting no change", "least_change_taken_as_resolved": "4%"}, "mean coordination number": {"bar": "missed, with an error in a change of 13% (15% among films), against a bar of 10% and 69% for predicting no change", "least_change_taken_as_resolved": "17%"}}}, "atoms_in_the_cell": {"Al": 13, "Hf": 8, "N": 5, "O": 56, "Si": 8, "Zr": 6}, "density_g_per_cm3": 4.92, "youngs_modulus_gpa": 112.543, "mean_coordination": 4.886, "mean_bond_length_angstrom": 1.926, "formation_energy_ev_per_atom": -3.117, "static_dielectric_constant": 11.238, "refractive_index": 1.875, "tauc_gap_ev": 4.843, "bulk_modulus_gpa": 95.615, "shear_modulus_gpa": 43.159, "electronic_dielectric_constant": 3.422, "hse06_gap_between_levels_at_gamma_ev": 4.463, "failures": [], "structure_from_the_learned_potential": {"cubic_cell_side_angstrom": 10.609, "positions_angstrom": {"Al": [[6.499, 9.808, 4.042], [8.492, 3.775, 5.347], [3.149, 5.881, 2.909], [2.02, 9.34, 10.017], [8.076, 6.749, 2.72], [7.684, 4.903, 8.109], [7.819, 7.561, 8.959], [2.645, 6.566, 8.454], [8.178, 2.046, 7.834], [8.028, 6.912, 5.883], [1.262, 8.684, 5.068], [3.53, 0.912, 0.063], [6.761, 9.407, 0.59]], "Hf": [[4.818, 3.039, 8.559], [0.199, 5.857, 4.682], [5.573, 2.099, 5.632], [0.193, 1.073, 6.16], [10.047, 0.104, 3.097], [4.485, 7.5, 5.452], [3.269, 4.514, 5.933], [0.092, 6.812, 0.392]], "N": [[0.577, 9.135, 3.425], [0.803, 6.218, 8.888], [6.747, 3.603, 4.789], [0.456, 7.382, 6.014], [4.296, 5.464, 4.342]], "O": [[9.269, 0.173, 5.047], [7.734, 0.135, 3.046], [9.93, 10.279, 1.165], [3.733, 5.944, 9.642], [1.772, 1.534, 7.394], [3.523, 4.919, 1.53], [1.331, 4.506, 5.586], [3.458, 10.283, 9.364], [6.747, 5.667, 3.027], [0.51, 9.836, 9.231], [9.029, 1.476, 9.192], [2.833, 2.266, 9.729], [0.492, 3.316, 8.692], [3.714, 7.454, 2.264], [2.846, 8.142, 4.529], [5.039, 3.888, 6.786], [2.296, 8.322, 8.428], [9.093, 2.111, 2.096], [1.234, 2.985, 2.313], [0.331, 4.718, 0.294], [9.625, 4.216, 4.045], [5.529, 6.609, 0.876], [6.337, 6.409, 5.521], [2.924, 3.892, 7.954], [5.134, 9.282, 1.182], [3.666, 2.673, 4.87], [9.05, 4.79, 9.163], [1.38, 5.958, 3.097], [1.592, 8.056, 0.629], [7.479, 0.406, 0.587], [5.253, 4.022, 10.588], [5.554, 8.343, 3.653], [3.028, 0.066, 3.445], [6.965, 3.254, 8.245], [5.24, 1.583, 10.193], [7.37, 9.121, 5.485], [8.623, 7.651, 7.382], [9.284, 2.547, 6.466], [8.864, 6.92, 4.321], [3.939, 2.045, 1.588], [6.535, 2.481, 1.855], [4.541, 1.394, 7.408], [9.425, 7.807, 9.852], [3.414, 6.374, 6.837], [7.244, 8.121, 1.836], [9.392, 10.129, 7.363], [5.562, 0.564, 4.479], [7.338, 9.13, 9.581], [1.422, 9.967, 6.293], [2.346, 10.465, 0.879], [9.422, 6.056, 1.81], [0.75, 1.363, 4.292], [6.78, 6.223, 8.729], [8.454, 5.176, 6.462], [7.259, 0.908, 6.738], [4.561, 9.084, 6.631]], "Si": [[1.941, 2.718, 8.481], [7.674, 1.323, 1.899], [5.353, 7.848, 2.0], [8.227, 10.278, 6.222], [5.285, 2.607, 0.859], [0.021, 4.742, 9.256], [4.467, 5.498, 0.368], [6.042, 5.139, 4.381]], "Zr": [[2.665, 1.919, 3.309], [3.258, 10.278, 7.401], [10.2, 3.878, 2.094], [0.088, 8.109, 7.836], [2.397, 9.075, 2.458], [9.26, 10.311, 9.907]]}}, "structure_relaxed_by_dft": {"cubic_cell_side_angstrom": 10.588, "positions_angstrom": {"Al": [[6.476, 9.784, 4.035], [8.477, 3.763, 5.328], [3.143, 5.849, 2.897], [2.017, 9.343, 10.006], [8.05, 6.74, 2.699], [7.667, 4.904, 8.074], [7.804, 7.552, 8.941], [2.643, 6.57, 8.44], [8.165, 2.04, 7.824], [8.005, 6.921, 5.864], [1.263, 8.655, 5.054], [3.527, 0.917, 0.087], [6.722, 9.4, 0.575]], "Hf": [[4.81, 3.048, 8.55], [0.181, 5.85, 4.65], [5.556, 2.088, 5.631], [0.194, 1.061, 6.16], [10.031, 0.102, 3.103], [4.473, 7.484, 5.451], [3.249, 4.494, 5.931], [0.095, 6.808, 0.389]], "N": [[0.578, 9.098, 3.409], [0.813, 6.218, 8.867], [6.731, 3.591, 4.78], [0.447, 7.357, 6.002], [4.28, 5.441, 4.331]], "O": [[9.261, 0.141, 5.048], [7.719, 0.127, 3.055], [9.91, 10.26, 1.168], [3.731, 5.914, 9.608], [1.772, 1.518, 7.39], [3.542, 4.887, 1.523], [1.308, 4.504, 5.573], [3.463, 10.272, 9.368], [6.713, 5.675, 3.021], [0.524, 9.85, 9.204], [9.014, 1.488, 9.192], [2.816, 2.266, 9.736], [0.475, 3.311, 8.661], [3.715, 7.414, 2.256], [2.833, 8.095, 4.509], [5.034, 3.895, 6.772], [2.313, 8.326, 8.415], [9.087, 2.096, 2.102], [1.238, 2.951, 2.296], [0.334, 4.712, 0.284], [9.599, 4.204, 4.017], [5.531, 6.603, 0.854], [6.318, 6.399, 5.52], [2.913, 3.871, 7.936], [5.104, 9.272, 1.188], [3.651, 2.659, 4.887], [9.031, 4.822, 9.136], [1.369, 5.926, 3.061], [1.605, 8.035, 0.611], [7.456, 0.41, 0.592], [5.271, 4.016, 10.558], [5.541, 8.319, 3.645], [3.025, 0.047, 3.455], [6.957, 3.252, 8.216], [5.233, 1.584, 10.174], [7.345, 9.085, 5.48], [8.608, 7.642, 7.364], [9.264, 2.533, 6.449], [8.836, 6.915, 4.298], [3.95, 2.032, 1.603], [6.537, 2.485, 1.862], [4.54, 1.397, 7.409], [9.415, 7.827, 9.825], [3.401, 6.363, 6.822], [7.226, 8.117, 1.818], [9.364, 10.109, 7.371], [5.542, 0.563, 4.464], [7.311, 9.118, 9.554], [1.401, 9.92, 6.295], [2.326, 10.459, 0.894], [9.392, 6.05, 1.786], [0.754, 1.349, 4.293], [6.758, 6.218, 8.699], [8.444, 5.175, 6.43], [7.243, 0.909, 6.724], [4.554, 9.084, 6.602]], "Si": [[1.93, 2.706, 8.481], [7.665, 1.317, 1.909], [5.347, 7.824, 1.995], [8.202, 10.244, 6.221], [5.287, 2.607, 0.863], [0.024, 4.746, 9.225], [4.474, 5.482, 0.355], [6.021, 5.124, 4.379]], "Zr": [[2.664, 1.905, 3.314], [3.251, 10.256, 7.406], [10.187, 3.857, 2.07], [0.097, 8.127, 7.805], [2.402, 9.038, 2.449], [9.24, 10.288, 9.895]]}}, "run_times": ["melt and quench on the learned potential PET-MAD-S 1.6, 6 runs (96 to 104 atoms): 6,034 to 7,169 s each on 4 vCPUs (AMD EPYC).", "r²SCAN+rVV10 relaxation in VASP, 6 runs (96 to 104 atoms): 199 to 692 s each on 16 vCPUs (AMD EPYC, Intel Xeon).", "r²SCAN response to a field in VASP, 4 runs (96 to 99 atoms): 720 to 1,492 s each on 16 vCPUs (AMD EPYC, Intel Xeon).", "r²SCAN+rVV10 force constants in VASP, 4 runs (96 to 99 atoms): 393 to 533 s each on 16 vCPUs (AMD EPYC, Intel Xeon).", "r²SCAN+rVV10 elastic constants in VASP, 6 runs (96 to 104 atoms): 656 to 1,189 s each on 16 vCPUs (AMD EPYC, Intel Xeon).", "HSE06 levels in VASP, 4 runs (96 to 99 atoms): 104 to 183 s each on 16 vCPUs (AMD EPYC, Intel Xeon).", "r²SCAN optical spectrum in VASP, 4 runs (96 to 99 atoms): 379 to 700 s each on 16 vCPUs (AMD EPYC, Intel Xeon)."]}